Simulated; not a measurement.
{"formula": "LaOs4Sb12", "space_group": "Im-3", "property": "relaxed structure and ground state", "method": {"name": "B3LYP", "program": "dft", "in_general": "The crystal is relaxed with density functional theory in a plane-wave PAW code, using B3LYP, a hybrid functional that was fitted to molecules, with a fifth of exact exchange, with spin. DFT starts from a learned potential's guess (PET-MAD or PET-OMat) where that lies near the starting structure, and from the starting structure too where the guess goes far. A few collinear magnetic orders are tried wherever a moment survives, and the relaxation keeps the starting symmetry unless such an order lowers it. All this is at 0 K, for perfectly ordered crystals, without zero-point energy, spin–orbit coupling, a Hubbard U or long-range dispersion forces. Here r²SCAN relaxes each crystal first and searches its magnetic orders. B3LYP then relaxes it again on a coarser k-mesh, and its energy is corrected to the usual mesh by the change that r²SCAN shows between the two. In HSE06, where we tested it, that leaves an error of about 2 meV per atom in an insulator, and up to 20 in a metal. Where both functionals give a crystal no moments and a gap of over 0.15 eV, and r²SCAN shows that the coarser mesh displaces its structure, that is corrected in the same way."}, "notes": ["B3LYP began from r²SCAN's result, and ran on a coarser k-mesh. Its energy is corrected to the usual mesh by the change that r²SCAN shows between the two, which in a metal leaves it uncertain by 5 to 20 meV per atom."], "values": {"volume_Å3_per_atom": 25.06, "density_g_per_cm3": 9.2, "band_gap_eV": 0.0, "magnetic_order": "ferromagnetic", "net_spin_moment_μB_per_formula_unit": 0.63, "largest_atomic_spin_moment_μB": 0.1}, "structure": {"cell": {"a": 9.48}, "sites": [["La", "2a", 0, 0, 0], ["Os", "8c", 0.25, 0.25, 0.25], ["Sb", "24g", 0, 0.1561, 0.3393]], "relaxed_in": "B3LYP", "starting_structure": "a calculated one from the Materials Project", "before_relaxation": {"space_group": "Im-3", "cell": {"a": 9.366}, "sites": [["La", "2a", 0, 0, 0], ["Os", "8c", 0.25, 0.25, 0.25], ["Sb", "24g", 0, 0.1574, 0.3404]]}}, "notes_on_the_results": {"notes": ["Relaxed LaOs₄Sb₁₂: space group Im-3, 17 atoms in the primitive cell, 25.06 Å³ per atom, 9.20 g/cm³", "Neighbours: La has 12 Sb at 3.54 Å [distorted icosahedron]. Os has 6 Sb at 2.67 Å [octahedron, angles 85 to 95°]. Sb has 2 Os at 2.67 Å (125° apart), 2 Sb at 2.96 and 3.05 Å and 1 La at 3.54 Å.", "Elemental Sb couldn't be calculated in B3LYP, so there is no formation energy.", "Magnetism: ferromagnetic, with a net moment of 0.63 μB per formula unit (μ₀M = 0.017 T). The moments within atomic spheres, whose radii are about 0.4 of each atom's shortest bond and so grow with it, are Os 0.10 μB. r²SCAN gives smaller moments or none. These came from a start with parallel high spins in B3LYP, which ended 3 meV per atom below its run from r²SCAN's state, before any atom moved. Opposed spins of that size weren't tried, so they may lie lower.", "r²SCAN had relaxed the crystal to 24.17 Å³ per atom.", "Band gap (B3LYP): none, so it is a metal."]}, "run_times": {"this_calculation": ["r²SCAN single point, 7 runs (17 atoms): from 6 s (3×3×3 k-mesh) to 18 s (6×6×6 k-mesh) on 4 vCPUs (AMD EPYC), summing to 95 s.", "r²SCAN single point, 3 runs (17 atoms, spin-polarised): from 13 s (6×6×6 k-mesh) to 18 s (5×5×5 k-mesh, light settings) on 16 vCPUs, summing to 48 s.", "r²SCAN relaxation (17 atoms, 5×5×5 k-mesh, 5 steps): 26 s on 16 vCPUs (Intel Xeon).", "B3LYP single point (17 atoms, 3×3×3 k-mesh): 63 s on 16 vCPUs (Intel Xeon).", "B3LYP single point, 2 runs (17 atoms, 3×3×3 k-mesh, spin-polarised): 2.6 to 3.2 min each on 32 vCPUs (Intel Xeon).", "B3LYP relaxation (17 atoms, 3×3×3 k-mesh, spin-polarised, 5 steps): 7.7 min on 32 vCPUs (Intel Xeon).", "B3LYP relaxation (17 atoms, 3×3×3 k-mesh, 5 steps): 5.2 min on 16 vCPUs (Intel Xeon).", "Together these used 9.3 vCPU-hours."]}}